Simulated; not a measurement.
{"title": "an adsorbed MoO₂ taking F from the terrace, and leaving as MoO₂F, on Mo(110) with 1 F on the cell's terrace", "sort": "a metal adatom's uptake of a ligand, and its desorption", "process": "chemical etching, by neutral molecules or atoms in a vacuum, with no ions, light or solvent", "equation": "*MoO₂ + *F → MoO₂F(g)", "notation": "A star marks an atom or group that is bound to the metal, and (g) one molecule in the gas. The adatom is written with every ligand that touches it, whether or not that also touches the terrace.", "surface": "Mo(110), with one Mo adatom as *MoO₂, and 1 further F on the terrace in each cell (0.9 per nm²). A learned potential relaxed 240 arrangements, and DFT 3 of the lowest that have just those ligands on the adatom, a further F near it and a whole terrace. The lowest that kept those ligands and the terrace in DFT began the search for paths. But the energies count from a form that r²SCAN+rVV10 puts about 0.12 eV lower. It came from a later check, which compared the minima that DFT had already met with any new ones that a learned potential proposed and DFT relaxed, with the further F at any distance. Another may be lower still.", "series": [{"series": "A metal's adatom takes a ligand from the terrace and desorbs (the element that it takes: F; the atoms of that element that it already has: 0; its other ligands, which are O atoms: 2; the atoms of that element on the cell's terrace: 1)", "what_changes": "the metal and its face", "here": "Mo on Mo(110)"}, {"series": "A metal's adatom takes a ligand from the terrace and desorbs (the metal and its face: Mo on Mo(110); the atoms of that element that it already has: 0; its other ligands, which are O atoms: 2; the atoms of that element on the cell's terrace: 1)", "what_changes": "the element that it takes", "here": "F"}, {"series": "A metal's adatom takes a ligand from the terrace and desorbs (the metal and its face: Mo on Mo(110); the element that it takes: F; its other ligands, which are O atoms: 2; the atoms of that element on the cell's terrace: 1)", "what_changes": "the atoms of that element that it already has", "here": 0}, {"series": "A metal's adatom takes a ligand from the terrace and desorbs (the metal and its face: Mo on Mo(110); the element that it takes: F; the atoms of that element that it already has: 0; the atoms of that element on the cell's terrace: 1)", "what_changes": "its other ligands, which are O atoms", "here": 2}, {"series": "A metal's adatom takes a ligand from the terrace and desorbs (the metal and its face: Mo on Mo(110); the element that it takes: F; the atoms of that element that it already has: 0; its other ligands, which are O atoms: 2)", "what_changes": "the atoms of that element on the cell's terrace", "here": 1}], "method": {"slab": "The slab was cut from the bulk crystal, with 4 atomic layers. The lowest 2 are held at the bulk's places. For this record DFT relaxed all but the 32 held atoms of the slab's 68 (Mo₆₅O₂F), in a periodic cell of 10.89 by 10.89 Å at 109° (1.12 nm²) that is 22.5 Å high.", "dft": "Plane-wave PAW DFT, with a cutoff of 570 eV (around which the plane waves fade out), a 3×3 mesh of k-points centred on Γ, Gaussian smearing of 0.2 eV and a dipole correction. Each gas is one molecule in a box, at the same cutoff. Structures were converged on r²SCAN+rVV10's own forces, to 0.03 eV/Å unless a doubt says otherwise, by our optimiser, in which a learned potential only chooses the next point. Each energy is then a single point with a search for lower electronic states, magnetic ones included. The values in rev-vdW-DF2 and RPBE are such single points on r²SCAN+rVV10's structures, and not those methods' own minima or saddles. RPBE has no dispersion term, so can put a state that dispersion binds, as it does a large adsorbed molecule, far too high.", "search": "Paths were searched with the potential PET-MAD (PET-MAD-S 1.6, learned from r²SCAN without spin), with D3(BJ) added. From 2 choices of reacting atoms it relaxed 102 poses with the bonds half made, tried to climb from 14 of them to saddles, and drove the bonds from 10 other starts, and found 24 paths, repeats included. The choices were of these sorts: with F pulled along the terrace; with F pulled off the terrace. 3 of the lowest paths were then tried in DFT. The record gives the lowest, preferring those without side reactions. Each saddle has a negative curvature in DFT, and was followed down on both sides. A lower path, or another reaction altogether, may exist. Beside those counts, a second search from 29 new starts, with another learned potential, offered DFT two further paths. The path that is given came from it. A further search with the first potential set a terrace's F down all around the group, and pulled it in from 5 places where it came to rest. That gave no path, or none that looked clearly better, for DFT to follow. The path leaves out a move of over 1 Å on the terrace. So a learned potential tried 253 hops, turns and uptakes, in search of a whole route, with any minima that the terrace's symmetry or an exchange of like atoms relates taken as one. DFT sized 2 routes, by a few steps of relaxation at new minima, and across the proposed modes of new saddles.", "zero_point_terms": "They are harmonic, from the vibrations of 7 atoms at and around the reacting bonds, with all the others held.", "warnings": "The optimiser's points go through the program's interface for dynamics, which can warn of a trajectory's energy whenever the search jumps to an unrelated structure. A real change of electronic state at a given structure shows against its single point, and is then listed as a doubt."}, "known_errors": ["This sort of step hasn't been checked against measurements. In a related check of 14 measured bonds of H, O, Cl and I atoms to metals, r²SCAN+rVV10 overbound by a mean 12% (28% in the four with a halogen), where RPBE erred by 5%.", "In 25 such steps whose site and path were searched again, from other seeds and harder, the barrier moved by a mean 0.09 eV (16%). It fell by 0.1 to 0.2 eV in four, and rose by 0.1 to 0.5 eV in six. ", "Energies are electronic ones, extrapolated to no smearing, with no zero-point, thermal or entropy terms and no spin–orbit coupling. They hold for this slab and coverage, and the slab's size wasn't varied for this case.", "The adatom stands for one that a step edge, an ion or earlier etching has supplied, and the cost of making it isn't included. Real metals often etch through a thicker reacted layer, or as dimers and trimers, which weren't calculated."], "doubts": ["The leaving molecule has an open shell, for which semilocal DFT without spin–orbit coupling is less sure. That bears only on the energies to the gas."], "reacting_bonds": {"mechanism_searched": "The adatom binds one more F, which may also stay bound to the terrace. The path ends at the adsorbed MoO₂F, if that has a minimum, and the desorption is then given only as an energy.", "bonds_to_form": ["Mo65–F68"], "bonds_free_to_break_or_stay": ["Mo52–F68", "Mo53–F68"]}, "outcome": "One saddle was found on the path. The step's largest rise is from the surface before the step to the products apart. The barrier counts from before a move of 2.6 Å to the path's start, whose own saddle wasn't located. At the path's end the new ligand is on 1 terrace atom.", "values": [{"quantity": "barrier", "definition": "The energy of the saddle less that of the surface before the step. The path itself starts 0.19 eV above the latter, and no saddle between those two was converged.", "eV": {"r²SCAN+rVV10": 0.72, "rev-vdW-DF2": 0.65, "RPBE": 0.56}, "agreement": "The slab's 2 methods with dispersion span 0.07 eV, or 10% of r²SCAN+rVV10's value.", "zero_point_term_to_add_eV": {"r²SCAN+rVV10": -0.01}}, {"quantity": "reverse barrier", "definition": "The energy of the saddle less that of the path's end.", "eV": {"r²SCAN+rVV10": 0.18, "rev-vdW-DF2": 0.16, "RPBE": 0.18}, "agreement": "The slab's 2 methods with dispersion span 0.02 eV, or 11% of r²SCAN+rVV10's value.", "zero_point_term_to_add_eV": {"r²SCAN+rVV10": 0.0}}, {"quantity": "largest rise", "definition": "Each method's own largest rise from one state to a later one, between the reactants and the products, among the states that it calculated. In r²SCAN+rVV10 it's from the surface before the step to the products apart.", "eV": {"r²SCAN+rVV10": 5.79, "rev-vdW-DF2": 5.31, "RPBE": 3.57}, "agreement": "The slab's 2 methods with dispersion span 0.48 eV, or 8% of r²SCAN+rVV10's value.", "zero_point_term_to_add_eV": {"r²SCAN+rVV10": -0.01}}, {"quantity": "reaction energy", "definition": "The energy of the products apart less that of the surface before the step. It's negative where the step releases energy. The surface after was relaxed from this path's end, and may not be in its lowest form.", "eV": {"r²SCAN+rVV10": 5.79, "rev-vdW-DF2": 5.31, "RPBE": 3.57}, "agreement": "The slab's 2 methods with dispersion agree on the sign, and span 0.48 eV, or 8% of r²SCAN+rVV10's value. RPBE, without dispersion, has the same sign as r²SCAN+rVV10.", "zero_point_term_to_add_eV": {"r²SCAN+rVV10": -0.01}}, {"quantity": "reaction energy before anything leaves", "definition": "The energy of the path's end less that of the surface before the step. The path's end may not be the adsorbed product's lowest form.", "eV": {"r²SCAN+rVV10": 0.54, "rev-vdW-DF2": 0.49, "RPBE": 0.38}, "agreement": "The slab's 2 methods with dispersion agree on the sign, and span 0.05 eV, or 9% of r²SCAN+rVV10's value. RPBE, without dispersion, has the same sign as r²SCAN+rVV10.", "zero_point_term_to_add_eV": {"r²SCAN+rVV10": -0.01}}, {"quantity": "desorption energy of what leaves", "definition": "The energy of the products apart less that of the path's end. It includes the surface's relaxation afterwards, and no barrier to it was searched for. The path's end may not be the adsorbed product's lowest form.", "eV": {"r²SCAN+rVV10": 5.25, "rev-vdW-DF2": 4.82, "RPBE": 3.18}, "agreement": "The slab's 2 methods with dispersion agree on the sign, and span 0.43 eV, or 8% of r²SCAN+rVV10's value. RPBE, without dispersion, has the same sign as r²SCAN+rVV10.", "zero_point_term_to_add_eV": {"r²SCAN+rVV10": 0.0}}, {"quantity": "reaction energy to the lowest adsorbed product found", "definition": "The energy of the lowest adsorbed product of a separate search, to which no path was calculated, less that of the surface before the step. In it the adatom is on 4 terrace atoms, and has F at 1.89 Å (clear of the terrace), O at 2.15 Å (on 3 terrace atoms) and O at 2.17 Å (on 3 terrace atoms).", "eV": {"r²SCAN+rVV10": 0.09, "rev-vdW-DF2": 0.01, "RPBE": -0.23}, "agreement": "The slab's 2 methods with dispersion agree on the sign, and span 0.08 eV. RPBE, without dispersion, has the opposite sign to r²SCAN+rVV10."}, {"quantity": "desorption energy from the lowest adsorbed product found", "definition": "The energy of the products apart less that of this adsorbed product. No barrier to it was searched for.", "eV": {"r²SCAN+rVV10": 5.7, "rev-vdW-DF2": 5.31, "RPBE": 3.8}, "agreement": "The slab's 2 methods with dispersion agree on the sign, and span 0.39 eV, or 7% of r²SCAN+rVV10's value. RPBE, without dispersion, has the same sign as r²SCAN+rVV10."}], "rate_constants": {"about": "log₁₀ of rates in s⁻¹ over one saddle at one site, by harmonic transition-state theory. Each takes its method's energies, and r²SCAN+rVV10's quantum vibrations of the atoms that the zero-point terms cover, with those under 50 cm⁻¹ raised to that. The spread is that of the methods with dispersion. It isn't the whole error, since tunnelling, other paths, anharmonic motion and the other atoms' entropy are left out. None is given where a barrier is too low for the theory, or from a molecule that the method binds by under 3kT. They haven't been checked against measurements, and aren't rates of growth or etching.", "tables": [{"of": "From the surface before the step over the saddle. The products lie above this saddle, so the whole step can be far slower.", "rates": [{"celsius": 25, "log10_per_second": {"r²SCAN+rVV10": 0.8, "rev-vdW-DF2": 1.9, "RPBE": 3.5}, "spread_in_decades": 1.1}, {"celsius": 250, "log10_per_second": {"r²SCAN+rVV10": 6.0, "rev-vdW-DF2": 6.7, "RPBE": 7.6}, "spread_in_decades": 0.7}, {"celsius": 600, "log10_per_second": {"r²SCAN+rVV10": 8.8, "rev-vdW-DF2": 9.2, "RPBE": 9.7}, "spread_in_decades": 0.4}]}, {"of": "Backwards from the path's end over the saddle.", "rates": [{"celsius": 25, "log10_per_second": {"r²SCAN+rVV10": 9.2, "rev-vdW-DF2": 9.5, "RPBE": 9.2}, "spread_in_decades": 0.3}, {"celsius": 250, "log10_per_second": {"r²SCAN+rVV10": 10.5, "rev-vdW-DF2": 10.7, "RPBE": 10.5}, "spread_in_decades": 0.2}, {"celsius": 600, "log10_per_second": {"r²SCAN+rVV10": 11.2, "rev-vdW-DF2": 11.3, "RPBE": 11.2}, "spread_in_decades": 0.1}]}]}, "states": {"about": "All of these are r²SCAN+rVV10's, unless a key names another method. An atom's number is its place in the cell, and a bonded neighbour is any atom within about 1.3 times the sum of the covalent radii, which at a saddle can be a mere contact. Energies count from the surface before the step, with any arriving gas far away. An imaginary wavenumber is from DFT's curvature along a direction that the optimiser's model gave, so its size is a lower limit. Atoms' moments are Hirshfeld's. Where a molecule has no bound empty level, its LUMO is a state of its box. A d band's centre is taken from 10 eV below the Fermi level to 5 eV above. The dipole is the whole cell's, and is positive where its positive end is on top.", "in_order": [{"state": "the surface before the step", "is": "a minimum", "energy_eV": 0.0, "lengths_Å": {"Mo65–F68": 5.58, "Mo52–F68": 2.15, "Mo53–F68": 3.77}, "bonded_neighbours_Å": {"Mo52": "F68 2.15, 10 Mo at 2.62 to 3.23", "Mo53": "10 Mo at 2.59 to 3.17", "Mo65": "O67 2.16, O66 2.17, Mo61 2.41, Mo50 2.41, Mo62 2.75, Mo49 2.78", "F68": "Mo52 2.15, Mo56 2.26, Mo51 2.27"}, "bader_charges_e": {"Mo52": 0.14, "Mo53": -0.06, "Mo65": 0.49, "F68": -0.76}, "work_function_eV": 4.29, "d_band_centres_from_the_fermi_level_eV": {"Mo52": -0.32, "Mo53": -0.36, "Mo65": -0.18}, "dipole_e_Å": 0.33}, {"state": "the path's start", "is": "a minimum", "energy_eV": 0.19, "lengths_Å": {"Mo65–F68": 3.59, "Mo52–F68": 2.12, "Mo53–F68": 3.03}, "other_bonds_since_the_reactants": "Mo49–F68 formed, and Mo51–F68 and Mo56–F68 parted"}, {"state": "the saddle", "is": "a saddle", "energy_eV": 0.72, "lengths_Å": {"Mo65–F68": 2.57, "Mo52–F68": 2.93, "Mo53–F68": 3.62}, "angles_deg": {"Mo52–F68–Mo65": 125, "Mo53–F68–Mo65": 107}, "imaginary_wavenumber_per_cm": 164, "bonded_neighbours_Å": {"Mo52": "10 Mo at 2.65 to 3.21", "Mo53": "10 Mo at 2.60 to 3.18", "Mo65": "O67 2.17, O66 2.18, Mo61 2.41, Mo50 2.42, Mo49 2.60, Mo62 2.93", "F68": "Mo49 2.06"}, "bader_charges_e": {"Mo52": -0.01, "Mo53": -0.05, "Mo65": 0.67, "F68": -0.74}, "work_function_eV": 4.52, "dipole_e_Å": 0.18, "other_bonds_since_the_reactants": "Mo49–F68 formed, and Mo51–F68 and Mo56–F68 parted"}, {"state": "the path's end", "is": "a minimum", "energy_eV": 0.54, "lengths_Å": {"Mo65–F68": 2.02, "Mo52–F68": 3.63, "Mo53–F68": 4.11}, "bonded_neighbours_Å": {"Mo52": "10 Mo at 2.63 to 3.19", "Mo53": "10 Mo at 2.61 to 3.18", "Mo65": "F68 2.02, O66 2.08, O67 2.24, Mo61 2.41, Mo50 2.50, Mo49 2.59, Mo62 3.07", "F68": "Mo65 2.02, Mo49 2.36"}, "bader_charges_e": {"Mo52": -0.07, "Mo53": -0.05, "Mo65": 0.94, "F68": -0.71}, "work_function_eV": 4.61, "dipole_e_Å": 0.14, "other_bonds_since_the_reactants": "Mo49–F68 formed, and Mo51–F68 and Mo56–F68 parted"}, {"state": "the surface after the step", "is": "a minimum", "bonded_neighbours_Å": {"Mo52": "10 Mo at 2.65 to 3.14", "Mo53": "10 Mo at 2.65 to 3.15"}, "bader_charges_e": {"Mo52": -0.07, "Mo53": -0.07}, "work_function_eV": 4.74, "dipole_e_Å": 0.08}, {"state": "the leaving gas", "is": "a molecule of MoO₂F", "lengths_Å": {"Mo65–F68": 1.86}, "bonded_neighbours_Å": {"Mo65": "O67 1.68, O66 1.68, F68 1.86", "F68": "Mo65 1.86"}, "bader_charges_e": {"Mo65": 2.24, "F68": -0.64}, "moments_muB": {"molecule": 1.0, "Mo65": 0.95}, "homo_lumo_gap_eV": {"r²SCAN+rVV10": 2.2}}]}, "structures": {"about": "Positions in Å of the reacting groups and the atoms that hold them, with the vacuum along +z. The minima and saddles are r²SCAN+rVV10's. The slab is periodic in its plane, so two bonded atoms may be printed a cell apart.", "the path's start": "Mo49 3.60 5.14 12.74; Mo50 2.70 7.79 12.59; Mo52 4.59 2.61 12.67; Mo53 6.52 5.11 12.58; Mo54 5.40 7.66 12.72; Mo57 -1.76 5.18 12.71; Mo61 0.94 5.03 12.59; Mo62 -0.01 7.70 12.70; Mo65 1.81 6.44 14.35; O66 -0.29 6.02 14.00; O67 3.93 6.85 14.02; F68 4.35 3.91 14.32", "the saddle": "Mo49 3.63 5.10 12.77; Mo50 2.67 7.78 12.60; Mo52 4.55 2.57 12.61; Mo53 6.49 5.09 12.58; Mo54 5.41 7.67 12.71; Mo57 -1.76 5.18 12.72; Mo61 0.93 5.02 12.55; Mo62 -0.04 7.70 12.71; Mo65 1.93 6.29 14.35; O66 -0.21 6.01 14.00; O67 3.98 6.88 13.98; F68 3.64 4.40 14.70", "the path's end": "Mo49 3.65 5.10 12.80; Mo50 2.64 7.77 12.60; Mo52 4.55 2.57 12.58; Mo53 6.49 5.09 12.58; Mo54 5.42 7.68 12.70; Mo57 -1.77 5.18 12.71; Mo61 0.93 5.04 12.55; Mo62 -0.08 7.73 12.69; Mo65 1.94 6.19 14.41; O66 -0.11 6.09 14.05; O67 4.01 6.92 13.93; F68 3.26 4.83 15.11"}, "run_times": ["search for an adatom's site with the learned potential PET-MAD and D3(BJ), 2 runs (68 atoms): 504 to 687 s each on 16 vCPUs (AMD EPYC).", "r²SCAN+rVV10 relaxation, with the learned potential PET-MAD choosing the steps, 9 runs (64 to 68 atoms): 146 to 618 s each on 16 vCPUs (AMD EPYC, AMD EPYC 9755, Intel Xeon).", "r²SCAN+rVV10 single point, with a search for lower electronic states, 12 runs (64 to 68 atoms): 694 to 1,283 s each on 16 vCPUs (AMD EPYC, AMD EPYC 9755, Intel Xeon).", "r²SCAN+rVV10 relaxations of a molecule in the DFT code, from several shapes and spins (4 atoms): 752 s on 8 vCPUs (Intel Xeon).", "search for the step's paths with the learned potential PET-MAD and D3(BJ) (68 atoms): 735 s on 16 vCPUs (AMD EPYC).", "starts for a second search with the learned potential PET-MAD and D3(BJ) (68 atoms): 407 s on 8 vCPUs (AMD EPYC).", "searches for saddles and their ends with a learned potential, and not DFT, 6 runs (68 atoms): 20 to 136 s each on one shared H100.", "single points on a second search's paths with the learned potential PET-MAD and D3(BJ) (68 atoms): 55 s on 4 vCPUs (AMD EPYC).", "r²SCAN+rVV10 search for saddles and their ends in the DFT code, with the learned potential PET-MAD choosing the steps (68 atoms): 5,547 s on 16 vCPUs (AMD EPYC).", "r²SCAN+rVV10 relaxation of a molecule in the DFT code, with the learned potential PET-MAD choosing the steps, 2 runs (4 atoms): 68 to 81 s each on 8 vCPUs (AMD EPYC).", "r²SCAN+rVV10 single point of a molecule in the DFT code, with a search for lower electronic states, 2 runs (4 atoms): 43 to 45 s each on 8 vCPUs (AMD EPYC).", "rev-vdW-DF2 single point of a molecule in the DFT code, with a search for lower electronic states (4 atoms): 34 s on 8 vCPUs (AMD EPYC).", "RPBE single point of a molecule in the DFT code, with a search for lower electronic states (4 atoms): 20 s on 8 vCPUs (AMD EPYC).", "rev-vdW-DF2 single point, with a search for lower electronic states, 2 runs (68 atoms): 385 to 605 s each on 16 vCPUs (AMD EPYC, AMD EPYC 9755).", "RPBE single point, with a search for lower electronic states, 2 runs (68 atoms): 367 to 562 s each on 16 vCPUs (AMD EPYC 9755, Intel Xeon).", "rev-vdW-DF2 single points on 3 structures in the DFT code, with a search for lower electronic states (68 atoms): 1,009 s on 16 vCPUs (AMD EPYC).", "RPBE single points on 3 structures in the DFT code, with a search for lower electronic states (68 atoms): 1,505 s on 16 vCPUs (AMD EPYC).", "r²SCAN+rVV10 force constants by finite differences in the DFT code, 4 runs (64 to 68 atoms): 668 to 2,483 s each on 16 vCPUs (AMD EPYC, AMD EPYC 9755).", "r²SCAN+rVV10 force constants by finite differences in the DFT code (4 atoms): 234 s on 8 vCPUs (AMD EPYC).", "search for paths from an adatom's other sides with the learned potential PET-MAD and D3(BJ) (68 atoms): 925 s on 16 vCPUs (Intel Xeon).", "relaxations with a learned potential, and not DFT (68 atoms): 1 s on one shared H100.", "r²SCAN+rVV10 rough relaxation of a proposed saddle across its mode in the DFT code, with the learned potential PET-MAD choosing the steps, 2 runs (68 atoms): 219 to 414 s each on 16 vCPUs (AMD EPYC 9755, Intel Xeon 6975P-C)."]}